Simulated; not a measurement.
{"formula": "Na4WO5", "space_group": "P-1", "property": "band gap", "method": {"name": "HSE06, without phonons or spin–orbit coupling, but for the values that name the coupling", "program": "our DFT code"}, "notes": ["HSE06's band edges were sought on its k-mesh, at points where the ground state's bands lie at or near their edges, and where its own levels pointed to a narrower gap. So a place that symmetry doesn't fix is usually taken from those bands, and is only rough.", "The change that spin–orbit coupling makes to the gap is from HSE06 made self-consistent with it.", "Coordinates of k are in the reciprocal axes of the conventional cell."], "structure": {"cell": {"a": 5.635, "b": 5.657, "c": 8.425, "alpha": 101.3, "beta": 109.23, "gamma": 102.13}, "sites": [["Na", "1a", 0, 0, 0], ["Na", "1g", 0, 0.5, 0.5], ["Na", "2i", 0.1947, 0.4873, 0.9042], ["Na", "2i", 0.1977, 0.0019, 0.3974], ["Na", "2i", 0.378, 0.49, 0.2918], ["W", "2i", 0.3974, 0.9978, 0.793], ["O", "2i", 0.0642, 0.7796, 0.7585], ["O", "2i", 0.2402, 0.2107, 0.6841], ["O", "2i", 0.2602, 0.7864, 0.1563], ["O", "2i", 0.4076, 0.7802, 0.5995], ["O", "2i", 0.4222, 0.1923, 0.0363]], "relaxed_in": "r²SCAN", "starting_structure": "a calculated one from the Materials Project"}, "values": {"band_gap_eV": 5.04, "gap_type": "indirect, but nearly direct", "valence_top_at": "near k = (0.32, −0.55, 0.21)", "conduction_bottom_at": "near k = (0.31, 0.25, −0.2)", "least_direct_gap_eV": 5.06, "least_direct_gap_at": "near k = (−0.29, 0.54, 0.15)", "band_gap_with_spin_orbit_eV": 4.98, "least_direct_gap_with_spin_orbit_eV": 5.0}, "ground_state": {"method": "r²SCAN", "program": "our DFT code", "energy_above_hull_meV_per_atom": 0, "band_gap_eV": 3.93, "band_gap_with_spin_orbit_eV": 3.86, "magnetic_order": "none"}, "notes_on_the_results": {"notes": ["The remaining notes are on the crystal's structure and ground state.", "An estimate puts this formula's other structure higher. It rests on a stored DFT result in VASP's r²SCAN+rVV10, shifted by a fit to the scale of our DFT code's r²SCAN. Only the shift depends on a structure that a learned potential relaxed."], "on_the_method": {"known_error": "In our tests on 35 oxides of early transition metals to which it gave over 4 eV, HSE06's gap was always wider than the measured one, mostly an edge of absorption, by 1.0 eV on average."}}, "run_times": {"this_property": ["Our DFT code, HSE06 single point with band energies, 2 runs (20 atoms): 17 s (18 k-points, bands at 4 k-points) and 29 s (24 k-points, bands at 8 k-points) on 16 vCPUs (AMD EPYC).", "Our DFT code, HSE06+SOC single point with band energies (20 atoms, 18 k-points, bands at 4 k-points): 2.2 min on 16 vCPUs (AMD EPYC).", "Together these used 48 vCPU-minutes."]}}